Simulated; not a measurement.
{"material": "anatase TiO₂ with 1 Be for Ti and 2 Sb for Ti in 8 formula units, in the lowest arrangement found, stress-free", "wanted": "its permittivity, soft modes and gap, as a capacitor's dielectric", "series": ["anatase TiO₂ with 1 Be for Ti in 8 formula units, made neutral, in the lowest arrangement found, stress-free: what makes it neutral changes", "anatase TiO₂ with 1 Be for Ti and 2 M for Ti in 8 formula units, in the lowest arrangement found, stress-free: M changes", "anatase TiO₂ with 1 M for Ti and 2 Sb for Ti in 8 formula units, in the lowest arrangement found, stress-free: M changes", "anatase TiO₂ with n times 1 Be for Ti and 2 Sb for Ti, in the lowest arrangement found, stress-free: the share changes"], "method": "Plane-wave PAW DFT in VASP 6.6.1 (a patched build, r10), at 0 K and without spin, in a neutral periodic cell, Ti₅BeSb₂O₁₆. It has a cutoff of 600 eV, mostly the GW potentials, a correction for Pulay stress, and 8 k-points, moved a quarter of a step off Γ. The learned potential PET-MAD relaxed all 6 distinct arrangements of the added and missing atoms. It then searched for distortions from 190 shaken starts, and PBEsol relaxed its lowest 6 minima and went on from the lowest. The arrangements had two searches, of which the second and longer favoured symmetric ones, and replaced the first only if PBEsol put it 3 meV per formula unit lower. Each functional relaxed the atoms and the lattice itself, and went on downhill wherever a vibration at Γ was unstable, alone or with a strain, whose stiffness was taken from the learned potential. So only distortions with this cell's period were tried. Force constants are by central differences: along all 69 directions in PBEsol, and along the soft and polar ones (14 in r²SCAN+rVV10 and 18 in the LDA) in the others, with PBEsol's between the rest. Optical permittivities and Born charges are by perturbation theory, which VASP doesn't have for meta-GGAs. So each permittivity that is labelled r²SCAN+rVV10 has that functional's structure and forces, but PBEsol's optical part and Born charges on that structure. For fields of 1 MV/cm, the atoms are relaxed at fixed strain under the field's forces on their zero-field Born charges, with the symmetry that the field leaves. Gaps are on a finer mesh through Γ. A hybrid's is for the r²SCAN+rVV10 structure, as PBEsol's gap there plus the hybrid's change from it on a coarse mesh. The dielectric-dependent hybrid is PBE0 with its share of exact exchange set to 1 over PBEsol's mean optical permittivity there.", "definitions": "Permittivities are relative and at fixed strain, for one domain with classical ions at 0 K, and have no part from moving walls, hopping defects or carriers. a, b and c are the conventional axes of the ideal anatase structure, as this cell deforms them. Where it shears them, values along a, b and c are along the three perpendicular directions that lie nearest to them. A mean is a third of the trace. A numerical range is for every force constant being 0.1 eV/Å² stiffer or softer, and a permittivity is given as over a value where a direction that carries a dipole is too flat to resolve. The permittivity between two fields is the change in electric displacement over the change in field, each applied to the relaxed cell. An axis's soft mode is the lowest transverse vibration that gives at least a tenth of the ions' permittivity along it, or else the one that gives most. Where several give about a tenth, a slight change in the forces can change which that is. A negative frequency is an imaginary one. A polar distortion is one that allows a polarisation which the ions on their ideal sites wouldn't, and may be only a dopant's off-centring. Shifts are from the nearest ideal sites, less the anions' mean shift. Their polarisation has no part from the electrons, and includes that of the atoms that move around a dopant or vacancy, which isn't ferroelectricity. Space groups hold within 0.012 Å, and coordinations are Hoppe's effective ones. A cell's framework is the bonds of the cations on Ti's sites, up to 1.3 times each one's mean length. The cell counts as its phase while it keeps most of the ideal framework's bonds, gains few others, and keeps roughly its shape, so it may be tilted, distorted, or rebuilt around a dopant.", "known_errors": ["Against measurements, where the first method is judged by marks that were set beforehand. In these checks alone, a cell with any polar distortion counts as having a 1/ε of 0, since none of the measured crystals is ferroelectric.", "1/ε of rutile, anatase, SnO₂ and GeO₂ at room temperature, in r²SCAN+rVV10, PBEsol and the LDA: 7 values are off by a mean 27%, 31% and 21%, or with signs −23%, −31% and −19% (mark 20%). That misses.", "1/ε of rutile, titanates and BaZrO₃ under 50 K, in r²SCAN+rVV10, PBEsol and the LDA: 6 values are off by a mean 32%, 49% and 31%, or with signs −27%, −49% and −2.7% (mark 20%). That misses.", "1/ε between undoped oxides or their axes, in r²SCAN+rVV10, PBEsol and the LDA: 20 changes are off by 23%, 24% and 26% of their mean size (mark 50%); the sign is right in 20, 20 and 20 of 20 (mark 80%). That passes. Scored again afterwards, with each polar cell's own permittivity: 20 changes are off by 24%, 26% and 26% of their mean size; the sign is right in 20, 19 and 20 of 20.", "1/ε with doping or alloying, in rutile, perovskites and MgO, where Al in rutile has only a sign, in r²SCAN+rVV10, PBEsol and the LDA: 7 changes are off by 132%, 122% and 136% of their mean size (mark 50%); the sign is right in 8, 5 and 7 of 10 (mark 80%). That misses. Scored again afterwards, with each polar cell's own permittivity: 7 changes are off by 62%, 72% and 63% of their mean size; the sign is right in 8, 6 and 7 of 10.", "SrTiO₃'s permittivity between ±1 MV/cm at room temperature, from a fit that is probably extrapolated, and which of two directions in rutile a field lowers more, in r²SCAN+rVV10, PBEsol and the LDA: 1 value is off by 39%, 54% and 17%, or with signs 39%, 54% and 17% (mark 30%); the sign is right in 1, 1 and 1 of 1 (mark 100%). That misses.", "Undoped oxides' soft modes at room temperature, in r²SCAN+rVV10, PBEsol and the LDA: 11 values are off by a mean 17%, 27% and 15%, or with signs −14%, −27% and −9% (mark 15%). That misses.", "Undoped oxides' lattice constants at room temperature, in r²SCAN+rVV10, PBEsol and the LDA: 12 values are off by a mean 0.2%, 0.3% and 1.2%, or with signs −0.2%, −0.3% and −1.2% (mark 0.5%). That passes.", "Undoped oxides' optical permittivity, which for the first method is PBEsol's on its structure, in r²SCAN+rVV10, PBEsol and the LDA: 7 values are off by a mean 15%, 16% and 15%, or with signs 15%, 16% and 15% (mark 10%). That misses.", "Undoped oxides' gaps, mostly optical ones, in HSE06, the dielectric-dependent hybrid, r²SCAN+rVV10, PBEsol and the LDA: 18 values are off by a mean 8%, 6%, 29%, 42% and 40%, or with signs −2.6%, 3.0%, −29%, −42% and −40% (mark 10%); 11 changes are off by 38%, 20%, 38%, 48% and 43% of their mean size (mark 50%); the sign is right in 10, 11, 10, 9 and 10 of 11 (mark 80%). That passes.", "A ferroelectric cell's permittivity is that of one frozen domain. So a dopant or strain that makes it more polar can lower it here, and yet raise it at room temperature, by bringing the Curie point nearer. No such permittivity has a check against measurements.", "A finer k-mesh moved a soft mode's force constant by up to 0.1 eV/Å² in rutile, anatase and SrTiO₃, which is about 3% of a permittivity of 100, and 30% of one of 1,000. Equivalent axes can differ by as much. Four cases were repeated whole on finer meshes, which moved their gaps by under 1%.", "In the first 63 repeats in Quantum ESPRESSO, with other potentials, PBEsol's 1/ε differed by a median 3%. Soft crystals differed more: KTaO₃'s permittivity was about 330 here and 2,500 there, and BaO's 109 and 75.", "A doped cell is one arrangement, and not an average over them. So the arrangement, and the cell's shape, can decide the sign of a change, and of a trend with the share.", "The learned potential slightly favours polar forms. Of the first 135 cells that were searched again from another seed, two ended lower, by 1 and 4 meV per formula unit. "], "static_permittivity_along_a_b_c": {"r²SCAN+rVV10": [23.1, 39.7, 15.7], "PBEsol": [24.6, 46.8, 16.3], "LDA": [21.8, 34.5, 15.7]}, "mean_static_permittivity": {"r²SCAN+rVV10": 26.2, "PBEsol": 29.2, "LDA": 24.0}, "optical_permittivity_along_a_b_c": {"PBEsol on the r²SCAN+rVV10 structure": [5.31, 5.39, 5.16], "PBEsol": [5.31, 5.38, 5.17], "LDA": [5.31, 5.39, 5.18]}, "along b (the most polarisable axis in PBEsol)": {"static_permittivity's_numerical_range": {"r²SCAN+rVV10": [38.5, 41.0], "PBEsol": [45.0, 49.0], "LDA": [33.7, 35.3]}, "permittivity_between_fields_of_±1_MV_per_cm": {"r²SCAN+rVV10": 38.8, "PBEsol": 45.1, "LDA": 33.9}, "polarisation_gained_in_each_field_uC_per_cm2": {"r²SCAN+rVV10": [3.54, 3.15], "PBEsol": [4.33, 3.48], "LDA": [2.99, 2.84]}, "energy_stored_in_each_field_J_per_cm3": {"r²SCAN+rVV10": [1.76, 1.52], "PBEsol": [2.15, 1.65], "LDA": [1.48, 1.39]}}, "soft_mode_along_a_b_c_per_cm": {"r²SCAN+rVV10": [295, 125, 267], "PBEsol": [283, 97, 256], "LDA": [289, 131, 324]}, "its_share_of_the_ions'_permittivity": {"r²SCAN+rVV10": [0.22, 0.25, 0.11], "PBEsol": [0.13, 0.12, 0.11], "LDA": [0.16, 0.27, 0.19]}, "the_cell's_lowest_and_highest_optical_vibration_per_cm": {"PBEsol": [61, 944]}, "gap_eV": {"r²SCAN+rVV10": 2.66, "PBEsol": 2.31, "LDA": 2.26, "HSE06": 3.84, "dielectric-dependent hybrid": 4.02}, "dielectric-dependent_hybrid's_share_of_exact_exchange": 0.189, "space_group": {"r²SCAN+rVV10": "P1, with a polar distortion", "PBEsol": "P1, with a polar distortion", "LDA": "P1, with a polar distortion"}, "a_b_c_A": {"r²SCAN+rVV10": [3.811, 3.813, 9.649], "PBEsol": [3.818, 3.818, 9.714], "LDA": [3.781, 3.781, 9.632]}, "angles_deg": {"r²SCAN+rVV10": [89.9, 89.2, 90.2], "PBEsol": [89.9, 89.0, 90.2], "LDA": [89.8, 89.2, 90.1]}, "volume_per_formula_unit_A3": {"r²SCAN+rVV10": 35.04, "PBEsol": 35.4, "LDA": 34.42}, "mean_polar_shift_of_Ti_along_a_b_c_A": {"r²SCAN+rVV10": [-0.021, 0.001, -0.047], "PBEsol": [-0.021, 0.002, -0.046], "LDA": [-0.02, 0.001, -0.047]}, "polarisation_of_the_ions'_shifts_by_formal_charges_uC_per_cm2": {"r²SCAN+rVV10": 15.4, "PBEsol": 15.3, "LDA": 15.1}, "what_explains_them_in_r²SCAN+rVV10": {"by_element": {"Ti": {"mean_bond_A": 1.938, "shortest_bond_A": 1.777, "coordination": 5.6, "largest_shift_A": 0.19, "mean_PBEsol_born_charge_along_a_b_c_e": [5.43, 5.57, 5.05]}, "Sb": {"mean_bond_A": 1.97, "shortest_bond_A": 1.912, "coordination": 5.9, "largest_shift_A": 0.08, "mean_PBEsol_born_charge_along_a_b_c_e": [5.76, 5.62, 4.99]}, "Be": {"mean_bond_A": 1.572, "shortest_bond_A": 1.549, "coordination": 3.0, "largest_shift_A": 0.88, "mean_PBEsol_born_charge_along_a_b_c_e": [1.96, 2.38, 2.23]}, "O": {"largest_shift_A": 0.37, "mean_PBEsol_born_charge_along_a_b_c_e": [-2.54, -2.59, -2.34]}}, "framework's_bonds": {"ideal": 48, "lost": 3, "new": 0}, "valence_edge": {"over_the_mean_potential_at_the_oxygen_cores_eV": 122.37, "elements'_shares": {"O": 0.95}}, "conduction_edge": {"over_the_mean_potential_at_the_oxygen_cores_eV": 125.03, "elements'_shares": {"Ti": 0.98}}}, "changes": {"from": "anatase TiO₂, stress-free", "1000 over the mean static permittivity": {"r²SCAN+rVV10": 17.2, "PBEsol": 14.9, "LDA": 19.3, "methods_agree_on_the_sign": "yes"}, "the permittivity between fields of ±1 MV/cm along the most polarisable axis": {"r²SCAN+rVV10": -18.5, "PBEsol": -17.5, "LDA": -19.2, "methods_agree_on_the_sign": "yes"}, "the gap, in eV": {"r²SCAN+rVV10": 0.11, "PBEsol": 0.17, "LDA": 0.15, "HSE06": 0.15, "dielectric-dependent hybrid": 0.52, "methods_agree_on_the_sign": "yes"}}, "r²SCAN+rVV10_structure": {"cell_A": [[3.805, 3.808, 0.031], [3.816, -3.818, 0.022], [-0.066, -0.012, -9.649]], "fractional_positions": {"Ti": "0.0127 0.4997 0.4991; 0.2384 0.2509 0.2453; 0.9871 0.9916 0.0132; 0.2396 0.7693 0.7518; 0.7646 0.2572 0.7505", "Sb": "0.5086 0.9965 0.4918; 0.5051 0.5098 0.0013", "Be": "0.7276 0.6193 0.2940", "O": "0.9901 0.4915 0.3018; 0.9901 0.5209 0.7076; 0.0169 0.0240 0.7905; 0.4851 0.0241 0.2933; 0.2386 0.2763 0.0424; 0.2686 0.2767 0.4682; 0.5141 0.9938 0.6993; 0.0055 0.0139 0.2005; 0.2266 0.7744 0.5420; 0.2702 0.7799 0.9547; 0.4891 0.4945 0.7923; 0.7756 0.2337 0.5441; 0.7781 0.7367 0.0055; 0.7183 0.7121 0.4514; 0.7398 0.2381 0.9545; 0.5095 0.5152 0.2050"}}, "run_times": ["a search with the learned potential PET-MAD (24 atoms): 94 s on 16 vCPUs (Intel Xeon).", "a search with the learned potential PET-MAD (24 atoms): 308 s on 32 vCPUs (AMD EPYC).", "PBEsol relaxation in VASP, 7 runs (24 atoms): 108 to 427 s each on 16 vCPUs (AMD EPYC, Intel Xeon).", "PBEsol forces on displaced atoms in VASP, 6 runs (24 atoms): 749 to 1,433 s each on 16 vCPUs (AMD EPYC, Intel Xeon).", "r²SCAN+rVV10 relaxation in VASP (24 atoms): 920 s on 16 vCPUs (Intel Xeon).", "PBEsol permittivity and Born charges by perturbation theory in VASP, 2 runs (24 atoms): 861 to 1,035 s each on 16 vCPUs (AMD EPYC).", "r²SCAN+rVV10 forces on displaced atoms in VASP, 3 runs (24 atoms): 989 to 1,112 s each on 16 vCPUs (AMD EPYC, Intel Xeon).", "r²SCAN+rVV10 relaxation under constant forces in VASP, 2 runs (24 atoms): 619 to 775 s each on 16 vCPUs (AMD EPYC, Intel Xeon).", "r²SCAN+rVV10 levels on a fine mesh in VASP (24 atoms): 559 s on 16 vCPUs (AMD EPYC).", "PBEsol relaxation under constant forces in VASP, 2 runs (24 atoms): 139 to 158 s each on 16 vCPUs (AMD EPYC).", "PBEsol levels on a fine mesh in VASP, 2 runs (24 atoms): 187 to 330 s each on 16 vCPUs (AMD EPYC).", "LDA relaxation in VASP (24 atoms): 227 s on 16 vCPUs (Intel Xeon).", "LDA forces on displaced atoms in VASP, 4 runs (24 atoms): 98 to 653 s each on 16 vCPUs (AMD EPYC).", "LDA permittivity and Born charges by perturbation theory in VASP (24 atoms): 677 s on 16 vCPUs (AMD EPYC).", "LDA relaxation under constant forces in VASP, 2 runs (24 atoms): 116 to 122 s each on 16 vCPUs (AMD EPYC).", "LDA levels on a fine mesh in VASP (24 atoms): 234 s on 16 vCPUs (AMD EPYC).", "HSE06 single point in VASP (24 atoms): 602 s on 32 vCPUs (AMD EPYC).", "dielectric-dependent hybrid single point in VASP (24 atoms): 576 s on 32 vCPUs (AMD EPYC)."]}